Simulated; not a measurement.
{"formula": "Fr2NaAmI6", "space_group": "Fm-3m", "property": "electric field gradients and quadrupole couplings", "method": {"name": "r²SCAN+rVV10", "program": "dft", "known_error": "In our tests on 74 crystals, none a known magnet or with a U, 83 quadrupole couplings lay typically 10% from the measured ones, but small ones can be far off, and in four salts with nearly degenerate d orbitals Fe's Mössbauer splittings were mostly 1.6 to 3 times too large."}, "notes": ["The gradients are for atoms at rest. Vzz is the tensor's principal value of largest size. A coupling is the size of eQVzz/h, for the isotope's tabulated quadrupole moment Q (Stone, IAEA, INDC(NDS)-0833, 2021).", "Spin–orbit coupling is left out, which can move the gradients at and beside Am and I. In our tests it moved some heavy elements' by next to nothing, and Bi's in Bi₂Se₃ by over half.", "We haven't compared a gradient at Fr with measurement, so the known error doesn't cover it.", "The gradients are those of the magnetic state, whose order, uneven filling of the orbitals or slight distortion can give a site a gradient or an asymmetry that the structure's symmetry forbids. Where it makes a site's atoms differ, the largest is given. An NQR line leaves out the hyperfine field of that order, which would split it.", "The remaining notes are on the crystal's structure and ground state.", "Nearly all the compounds of Am and Fr from which the hull is built are copies of like elements' compounds, so a missing competing phase is likelier than usual.", "A partly filled 5f shell has several states in r²SCAN, and a calculation can end in one that is up to 0.1 eV per atom above the lowest, with another gap and another ranking of the magnetic orders. In our tests against measurement, r²SCAN bound trivalent americium too weakly, by about 0.8 eV for each Am atom, and tetravalent by 0.4. So it can make americium divalent where it really isn't.", "The ground state's moments on americium are the spins alone, without the orbital moments that spin–orbit coupling brings. In trivalent americium, the usual kind, the orbital moment cancels the spin, so americium may really have no moment.", "r²SCAN puts the filled 5f levels of americium too high and the empty ones too low, so the real gap may be much wider than r²SCAN's, as it was by 1.5 to 2 eV in our tests of three dioxides.", "r²SCAN+rVV10 can choose the wrong magnetic order, or give one to a crystal that really has none."], "caution": "The crystal's structure or ground state is in some doubt; see the notes after the results.", "values": {"sites": {"Fr": {"Vzz_1e21_V_per_m2": -0.72, "asymmetry": 0.0}, "Na": {"Vzz_1e21_V_per_m2": 0.0}, "Am": {"Vzz_1e21_V_per_m2": null}, "I": {"Vzz_1e21_V_per_m2": 12.5, "asymmetry": 0.24, "Vzz_axis": "along its bonds to Am and Na", "isotope": "127I", "quadrupole_coupling_size_MHz": 207, "highest_NQR_line_MHz": 61.5}}}, "structure": {"cell": {"a": 12.243}, "sites": [["Fr", "8c", 0.25, 0.25, 0.25], ["Na", "4a", 0, 0, 0], ["Am", "4b", 0.5, 0.5, 0.5], ["I", "24e", 0.2503, 0, 0]], "relaxed_in": "r²SCAN+rVV10", "starting_structure": "a guess, made by putting other elements into another crystal's structure, with its cell estimated from like compounds, by learned potentials and a fit to DFT's volumes"}, "ground_state": {"method": "r²SCAN+rVV10", "program": "dft", "energy_above_hull_meV_per_atom": 5, "magnetic_order": "ferromagnetic", "kind_of_order_is_decided_in_this_method": false}, "notes_on_the_results": {"notes": ["In 10²¹ V/m², Vzz comes out as +1.92 (asymmetry 0.00) at Am. That isn't given as a value, since the f shell may be partly filled, and this calculation can't be relied on for which of its orbitals are filled.", "By Löwdin's projections, I's p orbital along the axis of Vzz holds 1.74 electrons, and the two across it 1.86 each on average. These counts move charge from anions to cations, so they compare only between sites with like neighbours, and to about 0.03 electron. In our tests an imbalance of under 0.2 electron followed the gradient poorly.", "The remaining notes are on the crystal's structure and ground state.", "The magnetic order is undecided, since the lowest states are too close to rank with confidence. The spins lie 8.6 Å or more apart and hardly couple, so they would be paramagnetic at all but the lowest temperatures.", "A distortion to a lower symmetry strains the crystal by up to 1.4% and shifts atoms by up to 0.02 Å, which is averaged out in the structure that is given."]}, "run_times": {"this_property": ["r²SCAN+rVV10 single point with electric field gradients (10 atoms, 108 k-points, spin-polarised): 42 s on 16 vCPUs (Intel Xeon).", "r²SCAN+rVV10 single point (10 atoms, 108 k-points, spin-polarised): 54 s on 16 vCPUs (Intel Xeon).", "Together these used 26 vCPU-minutes."]}}